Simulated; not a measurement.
{"formula": "Fe", "space_group": "Im-3m", "property": "the elastic constants, and the bulk, shear and Young's moduli, in HSE06+D3", "method": {"name": "small strains in HSE06, starting from the crystal as relaxed in HSE06+D3", "program": "dft", "run_in": "HSE06+D3", "in_general": "The crystal is relaxed in HSE06, with D3 dispersion if its ground state is in HSE06+D3 or has layers, chains or molecules, and strained slightly along each independent direction, in its magnetic order. Each cell's atoms are relaxed on a coarse k-mesh, and r²SCAN's change of stress on a fine one corrects for that, except in magnetic, correlated or nearly gapless insulators. The moduli are Hill's means at 0 K. The DFT code relaxes the crystal and each strained cell's atoms, and gives the stresses. Our own scripts combine them and fit the constants."}, "caution": "Some of these results are doubtful; see the notes after them.", "values": {"bulk_modulus_in_HSE06+D3_in_GPa": null, "shear_modulus_in_HSE06+D3_in_GPa": null, "Young's_modulus_in_HSE06+D3_in_GPa": null}, "structure": {"cell": {"a": 2.879}, "sites": [["Fe", "2a", 0, 0, 0]], "relaxed_in": "HSE06+D3", "starting_structure": "a measured one from the Crystallography Open Database"}, "notes_on_the_results": {"notes": ["There are no reliable elastic constants in HSE06+D3. A strained cell lies 2.7 meV per atom higher than it would if its stress were linear in the strain, so the stresses give no reliable elastic constants. That can happen where a strain lets an open shell's orbitals or spins settle into another state, or where the crystal is near an instability.", "A linear fit to the stresses all the same gives, in GPa, C₁₁ = 192, C₁₂ = 165, C₄₄ = 20.4 (atoms relaxed under strains of about 2%). Hill's mean of those gives a bulk modulus of 174 GPa and a shear modulus of 17.4 GPa. These numbers may be far off, and don't count as results."]}, "run_times": {"this_calculation": ["r²SCAN+rVV10 relaxation in a fixed cell for the elastic constants (1 atom, 33×33×33 k-mesh, spin-polarised, 1 step): 31 s on 4 vCPUs (Intel Xeon).", "r²SCAN+rVV10 relaxation in a fixed cell for the elastic constants, 2 runs (1 atom, 33×33×33 k-mesh, spin-polarised, 1 step): 20 to 21 s each on 16 vCPUs (AMD EPYC).", "HSE06+D3 relaxation in a fixed cell for the elastic constants, 3 runs (1 atom, 16×16×16 k-mesh, spin-polarised, 1 step): 41 s to 4.4 min each on 16 vCPUs, summing to 7.4 min.", "r²SCAN+rVV10 single point for the elastic constants, 8 runs (1 atom, spin-polarised): from 6 s (16×16×16 k-mesh) to 44 s (33×33×33 k-mesh) on 4 vCPUs, summing to 2.9 min.", "HSE06+D3 single point for the elastic constants, 2 runs (1 atom, 18×18×18 k-mesh, spin-polarised): 5.0 to 5.3 min each on 16 vCPUs (AMD EPYC).", "Together these used 5.1 vCPU-hours."]}}